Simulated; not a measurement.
{"material": "amorphous Ba₂La₂O₅ on GaN", "family": "amorphous insulators on GaN and silicon carbide", "design": {"channel": "GaN", "host": "Ba", "guest": "La", "share": 0.5, "nitrogen": 0}, "what": "one periodic stack of amorphous Ba₂La₂O₅ and GaN(0001), with two interfaces", "formula": "Ba20Ga120La20H18N120O59", "method": "Quenched from the melt with the learned potential PET-MAD, and partly relaxed in r²SCAN with the channel's inner planes held. The barriers use this stack's line-up, HSE06 edges for the channel, and dielectric-dependent PBE0 edges for the vibrating glass. The channel is two mirrored halves, whose backs are capped with hydrogen and face each other across a gap.", "check_against_measurements": {"summary": "Barriers for holes were compared with 18 photoemission values from three groups, mostly of simple oxides on GaN. A change of insulator within one group's values was 0.63 eV off, against 1.03 eV for predicting no change, but among the metal oxides alone it was hardly better than predicting no change. Barriers for electrons failed the same check (1.6 eV off, no better than no change), and oxynitrides, the interface's own dipole and the other properties are unchecked.", "properties": {"barrier for holes": {"bar": "missed, with an error in a change of 0.63 eV, where 0.5 was allowed and predicting no change gives 1.03", "least_change_taken_as_resolved": "0.65 eV"}}, "failed": {"barrier for electrons": "an error in a change of 1.63 eV, against a bar of 0.50 and 1.60 for predicting no change"}}, "known_limit": "Against 12 measured cases on GaN and SiC, ten of this method's conduction edges were within about 0.8 eV, as often high as low. MgO's was about 3 eV too low, and that of an oxide of Al and Ti 1.5 eV too high. So a change in the barrier for electrons between insulators was no better than predicting none.", "caveats": ["By our own rule, a cell is partly crystallised if its cations' strongest Bragg peak is over half a perfect crystal's. Glassy ones have 0.15 to 0.4 of it, and some lie between.", "The hybrid's gaps of these glasses can miss those of real films by about 2 eV either way. Silica's is 9.9 eV against a measured 8.9 (Afanas'ev and Stesmans, 2000), and MgO's barriers on GaN are 2.3 eV for holes and 0.1 for electrons, against a measured 1.2 and 2.8 (Supardan and colleagues, 2019)."], "against_photoemission": "This very pair wasn't compared. In the check's La₂O₃ on GaN, the barrier for holes is 0.97 eV below one group's measured value. This design may miss by another amount.", "quench_ps": 13.8, "partly_crystallised": false, "strongest_bragg_peak_of_the_cations": 0.257, "barriers_ev": {"electrons": 1.141, "holes": -0.052}, "r2scan_gap_at_one_k_point_ev": 1.776, "largest_force_left_ev_angstrom": 0.223, "structure_from_learned_potential": {"lattice_angstrom": [[9.567, 5.524, 0.0], [-9.567, 5.524, 0.0], [0.0, 0.0, 50.273]], "sites_fractional": [["Ga", 0.9936, 0.4928, 0.5589], ["Ga", 0.1487, 0.8194, 0.5589], ["Ga", 0.9974, 0.0018, 0.549], ["Ga", 0.1669, 0.3328, 0.561], ["Ga", 0.3326, 0.6715, 0.5611], ["Ga", 0.327, 0.154, 0.5603], ["Ga", 0.4975, 0.5025, 0.5578], ["Ga", 0.6783, 0.8342, 0.5593], ["Ga", 0.5102, 0.0019, 0.5601], ["Ga", 0.6579, 0.3342, 0.56], ["Ga", 0.828, 0.667, 0.5468], ["Ga", 0.8365, 0.1683, 0.5567], ["N", 0.1607, 0.6609, 0.5461], ["N", 0.3292, 0.9877, 0.5474], ["N", 0.1679, 0.1663, 0.5456], ["N", 0.3298, 0.5024, 0.5466], ["N", 0.5074, 0.8335, 0.5471], ["N", 0.49, 0.328, 0.5464], ["N", 0.6612, 0.6651, 0.5429], ["N", 0.8312, 0.0001, 0.543], ["N", 0.6685, 0.1731, 0.546], ["N", 0.8276, 0.4983, 0.5448], ["N", 0.9968, 0.8343, 0.5428], ["N", 0.004, 0.3336, 0.5452], ["Ga", 0.1668, 0.6655, 0.5072], ["Ga", 0.3337, 0.9985, 0.5077], ["Ga", 0.1705, 0.1706, 0.506], ["Ga", 0.332, 0.5009, 0.5075], ["Ga", 0.5002, 0.8331, 0.5077], ["Ga", 0.4989, 0.3326, 0.5072], ["Ga", 0.6623, 0.6665, 0.5045], ["Ga", 0.8303, 0.9997, 0.5047], ["Ga", 0.6661, 0.1672, 0.5069], ["Ga", 0.8327, 0.4956, 0.5054], ["Ga", 0.0028, 0.8344, 0.5036], ["Ga", 0.0016, 0.3336, 0.5067], ["N", 0.0, 0.5, 0.4937], ["N", 0.1667, 0.8333, 0.4937], ["N", 0.0, 0.0, 0.4937], ["N", 0.1667, 0.3333, 0.4937], ["N", 0.3333, 0.6667, 0.4937], ["N", 0.3333, 0.1667, 0.4937], ["N", 0.5, 0.5, 0.4937], ["N", 0.6667, 0.8333, 0.4937], ["N", 0.5, 0.0, 0.4937], ["N", 0.6667, 0.3333, 0.4937], ["N", 0.8333, 0.6667, 0.4937], ["N", 0.8333, 0.1667, 0.4937], ["Ga", 0.0, 0.5, 0.4548], ["Ga", 0.1667, 0.8333, 0.4548], ["Ga", 0.0, 0.0, 0.4548], ["Ga", 0.1667, 0.3333, 0.4548], ["Ga", 0.3333, 0.6667, 0.4548], ["Ga", 0.3333, 0.1667, 0.4548], ["Ga", 0.5, 0.5, 0.4548], ["Ga", 0.6667, 0.8333, 0.4548], ["Ga", 0.5, 0.0, 0.4548], ["Ga", 0.6667, 0.3333, 0.4548], ["Ga", 0.8333, 0.6667, 0.4548], ["Ga", 0.8333, 0.1667, 0.4548], ["N", 0.1667, 0.6667, 0.442], ["N", 0.3333, 1.0, 0.442], ["N", 0.1667, 0.1667, 0.442], ["N", 0.3333, 0.5, 0.442], ["N", 0.5, 0.8333, 0.442], ["N", 0.5, 0.3333, 0.442], ["N", 0.6667, 0.6667, 0.442], ["N", 0.8333, 1.0, 0.442], ["N", 0.6667, 0.1667, 0.442], ["N", 0.8333, 0.5, 0.442], ["N", 0.0, 0.8333, 0.442], ["N", 1.0, 0.3333, 0.442], ["Ga", 0.1667, 0.6667, 0.4031], ["Ga", 0.3333, 1.0, 0.4031], ["Ga", 0.1667, 0.1667, 0.4031], ["Ga", 0.3333, 0.5, 0.4031], ["Ga", 0.5, 0.8333, 0.4031], ["Ga", 0.5, 0.3333, 0.4031], ["Ga", 0.6667, 0.6667, 0.4031], ["Ga", 0.8333, 1.0, 0.4031], ["Ga", 0.6667, 0.1667, 0.4031], ["Ga", 0.8333, 0.5, 0.4031], ["Ga", 0.0, 0.8333, 0.4031], ["Ga", 1.0, 0.3333, 0.4031], ["N", 0.0, 0.5, 0.3904], ["N", 0.1667, 0.8333, 0.3904], ["N", 0.0, 0.0, 0.3904], ["N", 0.1667, 0.3333, 0.3904], ["N", 0.3333, 0.6667, 0.3904], ["N", 0.3333, 0.1667, 0.3904], ["N", 0.5, 0.5, 0.3904], ["N", 0.6667, 0.8333, 0.3904], ["N", 0.5, 0.0, 0.3904], ["N", 0.6667, 0.3333, 0.3904], ["N", 0.8333, 0.6667, 0.3904], ["N", 0.8333, 0.1667, 0.3904], ["Ga", 0.0, 0.5, 0.3515], ["Ga", 0.1667, 0.8333, 0.3515], ["Ga", 0.0, 0.0, 0.3515], ["Ga", 0.1667, 0.3333, 0.3515], ["Ga", 0.3333, 0.6667, 0.3515], ["Ga", 0.3333, 0.1667, 0.3515], ["Ga", 0.5, 0.5, 0.3515], ["Ga", 0.6667, 0.8333, 0.3515], ["Ga", 0.5, 0.0, 0.3515], ["Ga", 0.6667, 0.3333, 0.3515], ["Ga", 0.8333, 0.6667, 0.3515], ["Ga", 0.8333, 0.1667, 0.3515], ["N", 0.1667, 0.6667, 0.3387], ["N", 0.3333, 1.0, 0.3387], ["N", 0.1667, 0.1667, 0.3387], ["N", 0.3333, 0.5, 0.3387], ["N", 0.5, 0.8333, 0.3387], ["N", 0.5, 0.3333, 0.3387], ["N", 0.6667, 0.6667, 0.3387], ["N", 0.8333, 1.0, 0.3387], ["N", 0.6667, 0.1667, 0.3387], ["N", 0.8333, 0.5, 0.3387], ["N", 0.0, 0.8333, 0.3387], ["N", 1.0, 0.3333, 0.3387], ["H", 0.3333, 1.0, 0.3184], ["H", 0.1667, 0.1667, 0.3184], ["H", 0.3333, 0.5, 0.3184], ["H", 0.5, 0.8333, 0.3184], ["H", 0.6667, 0.6667, 0.3184], ["H", 0.6667, 0.1667, 0.3184], ["H", 0.8333, 0.5, 0.3184], ["H", 0.0, 0.8333, 0.3184], ["H", 1.0, 0.3333, 0.3184], ["Ga", 0.0056, 0.5082, 0.0007], ["Ga", 0.1664, 0.8306, 0.0068], ["Ga", 0.0076, 0.9963, 0.9991], ["Ga", 0.1612, 0.3348, 0.9981], ["Ga", 0.3425, 0.6701, 0.9967], ["Ga", 0.3315, 0.1667, 0.0084], ["Ga", 0.4949, 0.4897, 0.9993], ["Ga", 0.6761, 0.8322, 0.9984], ["Ga", 0.4992, 0.9993, 0.9966], ["Ga", 0.6731, 0.3303, 0.997], ["Ga", 0.83, 0.6608, 0.01], ["Ga", 0.8332, 0.1593, 0.9983], ["N", 0.1771, 0.6699, 0.0135], ["N", 0.3323, 0.9986, 0.0134], ["N", 0.166, 0.1701, 0.0133], ["N", 0.3321, 0.499, 0.0116], ["N", 0.5073, 0.836, 0.0109], ["N", 0.5053, 0.3283, 0.013], ["N", 0.6612, 0.6587, 0.0134], ["N", 0.8422, 0.9982, 0.0125], ["N", 0.6662, 0.1624, 0.0113], ["N", 0.8325, 0.4952, 0.0139], ["N", 0.9989, 0.8283, 0.0145], ["N", 0.9959, 0.3345, 0.0121], ["Ga", 0.1686, 0.6648, 0.0525], ["Ga", 0.3358, 0.9997, 0.0533], ["Ga", 0.1643, 0.168, 0.0525], ["Ga", 0.3324, 0.5, 0.0507], ["Ga", 0.5007, 0.8336, 0.0502], ["Ga", 0.5039, 0.3357, 0.0523], ["Ga", 0.6628, 0.6664, 0.0526], ["Ga", 0.8338, 0.0002, 0.0511], ["Ga", 0.6669, 0.1658, 0.0504], ["Ga", 0.8329, 0.4959, 0.0529], ["Ga", 0.0007, 0.8353, 0.0539], ["Ga", 0.9989, 0.3323, 0.051], ["N", 0.0, 0.5, 0.0644], ["N", 0.1667, 0.8333, 0.0644], ["N", 0.0, 0.0, 0.0644], ["N", 0.1667, 0.3333, 0.0644], ["N", 0.3333, 0.6667, 0.0644], ["N", 0.3333, 0.1667, 0.0644], ["N", 0.5, 0.5, 0.0644], ["N", 0.6667, 0.8333, 0.0644], ["N", 0.5, 0.0, 0.0644], ["N", 0.6667, 0.3333, 0.0644], ["N", 0.8333, 0.6667, 0.0644], ["N", 0.8333, 0.1667, 0.0644], ["Ga", 0.0, 0.5, 0.1033], ["Ga", 0.1667, 0.8333, 0.1033], ["Ga", 0.0, 0.0, 0.1033], ["Ga", 0.1667, 0.3333, 0.1033], ["Ga", 0.3333, 0.6667, 0.1033], ["Ga", 0.3333, 0.1667, 0.1033], ["Ga", 0.5, 0.5, 0.1033], ["Ga", 0.6667, 0.8333, 0.1033], ["Ga", 0.5, 0.0, 0.1033], ["Ga", 0.6667, 0.3333, 0.1033], ["Ga", 0.8333, 0.6667, 0.1033], ["Ga", 0.8333, 0.1667, 0.1033], ["N", 0.1667, 0.6667, 0.1161], ["N", 0.3333, 1.0, 0.1161], ["N", 0.1667, 0.1667, 0.1161], ["N", 0.3333, 0.5, 0.1161], ["N", 0.5, 0.8333, 0.1161], ["N", 0.5, 0.3333, 0.1161], ["N", 0.6667, 0.6667, 0.1161], ["N", 0.8333, 1.0, 0.1161], ["N", 0.6667, 0.1667, 0.1161], ["N", 0.8333, 0.5, 0.1161], ["N", 0.0, 0.8333, 0.1161], ["N", 1.0, 0.3333, 0.1161], ["Ga", 0.1667, 0.6667, 0.155], ["Ga", 0.3333, 1.0, 0.155], ["Ga", 0.1667, 0.1667, 0.155], ["Ga", 0.3333, 0.5, 0.155], ["Ga", 0.5, 0.8333, 0.155], ["Ga", 0.5, 0.3333, 0.155], ["Ga", 0.6667, 0.6667, 0.155], ["Ga", 0.8333, 1.0, 0.155], ["Ga", 0.6667, 0.1667, 0.155], ["Ga", 0.8333, 0.5, 0.155], ["Ga", 0.0, 0.8333, 0.155], ["Ga", 1.0, 0.3333, 0.155], ["N", 0.0, 0.5, 0.1677], ["N", 0.1667, 0.8333, 0.1677], ["N", 0.0, 0.0, 0.1677], ["N", 0.1667, 0.3333, 0.1677], ["N", 0.3333, 0.6667, 0.1677], ["N", 0.3333, 0.1667, 0.1677], ["N", 0.5, 0.5, 0.1677], ["N", 0.6667, 0.8333, 0.1677], ["N", 0.5, 0.0, 0.1677], ["N", 0.6667, 0.3333, 0.1677], ["N", 0.8333, 0.6667, 0.1677], ["N", 0.8333, 0.1667, 0.1677], ["Ga", 0.0, 0.5, 0.2066], ["Ga", 0.1667, 0.8333, 0.2066], ["Ga", 0.0, 0.0, 0.2066], ["Ga", 0.1667, 0.3333, 0.2066], ["Ga", 0.3333, 0.6667, 0.2066], ["Ga", 0.3333, 0.1667, 0.2066], ["Ga", 0.5, 0.5, 0.2066], ["Ga", 0.6667, 0.8333, 0.2066], ["Ga", 0.5, 0.0, 0.2066], ["Ga", 0.6667, 0.3333, 0.2066], ["Ga", 0.8333, 0.6667, 0.2066], ["Ga", 0.8333, 0.1667, 0.2066], ["N", 0.1667, 0.6667, 0.2194], ["N", 0.3333, 1.0, 0.2194], ["N", 0.1667, 0.1667, 0.2194], ["N", 0.3333, 0.5, 0.2194], ["N", 0.5, 0.8333, 0.2194], ["N", 0.5, 0.3333, 0.2194], ["N", 0.6667, 0.6667, 0.2194], ["N", 0.8333, 1.0, 0.2194], ["N", 0.6667, 0.1667, 0.2194], ["N", 0.8333, 0.5, 0.2194], ["N", 0.0, 0.8333, 0.2194], ["N", 1.0, 0.3333, 0.2194], ["H", 0.3333, 1.0, 0.2397], ["H", 0.1667, 0.1667, 0.2397], ["H", 0.3333, 0.5, 0.2397], ["H", 0.5, 0.8333, 0.2397], ["H", 0.6667, 0.6667, 0.2397], ["H", 0.6667, 0.1667, 0.2397], ["H", 0.8333, 0.5, 0.2397], ["H", 0.0, 0.8333, 0.2397], ["H", 1.0, 0.3333, 0.2397], ["Ba", 0.2484, 0.6168, 0.8642], ["La", 0.2919, 0.2619, 0.8722], ["O", 0.05, 0.895, 0.7883], ["La", 0.6244, 0.677, 0.8713], ["La", 0.6585, 0.4109, 0.6711], ["O", 0.1317, 0.3238, 0.9622], ["Ba", 0.7434, 0.621, 0.9437], ["O", 0.1988, 0.2571, 0.7865], ["La", 0.5576, 0.13, 0.7419], ["Ba", 0.0668, 0.9075, 0.7374], ["O", 0.6779, 0.1478, 0.8469], ["La", 0.3084, 0.9132, 0.6126], ["O", 0.5343, 0.0222, 0.5966], ["O", 0.9237, 0.2209, 0.6485], ["O", 0.5497, 0.9777, 0.7762], ["O", 0.5343, 0.2598, 0.7785], ["O", 0.3513, 0.8377, 0.8326], ["Ba", 0.1202, 0.479, 0.6273], ["O", 0.5916, 0.305, 0.7118], ["Ba", 0.7296, 0.9225, 0.7538], ["O", 0.2279, 0.2331, 0.9167], ["O", 0.5515, 0.574, 0.9105], ["O", 0.8069, 0.2096, 0.7292], ["O", 0.8559, 0.9337, 0.7088], ["Ba", 0.0493, 0.3175, 0.7609], ["O", 0.6969, 0.8956, 0.6536], ["O", 0.266, 0.8709, 0.657], ["O", 0.8731, 0.1003, 0.7888], ["O", 0.0768, 0.7074, 0.7148], ["Ba", 0.739, 0.2366, 0.7999], ["La", 0.0075, 0.094, 0.9367], ["O", 0.6383, 0.1856, 0.6609], ["O", 0.3049, 0.1217, 0.5965], ["O", 0.8717, 0.9257, 0.9037], ["O", 0.4869, 0.6008, 0.711], ["O", 0.8775, 0.5082, 0.6458], ["O", 0.8323, 0.1416, 0.962], ["Ba", 0.9517, 0.0487, 0.62], ["Ba", 0.9912, 0.803, 0.8791], ["O", 0.0817, 0.7891, 0.5939], ["Ba", 0.4244, 0.3719, 0.8073], ["O", 0.4736, 0.2102, 0.8893], ["Ba", 0.5931, 0.4927, 0.7439], ["La", 0.9068, 0.3593, 0.9403], ["O", 0.7791, 0.5952, 0.7028], ["O", 0.8496, 0.1451, 0.5918], ["La", 0.8245, 0.0643, 0.8706], ["La", 0.777, 0.0988, 0.6856], ["O", 0.5651, 0.8624, 0.8771], ["Ba", 0.732, 0.3725, 0.8788], ["Ba", 0.842, 0.6688, 0.8047], ["O", 0.6412, 0.6726, 0.7825], ["La", 0.8213, 0.5901, 0.6089], ["O", 0.9333, 0.6008, 0.9126], ["Ba", 0.2852, 0.3948, 0.6888], ["Ba", 0.5807, 0.8431, 0.8151], ["Ba", 0.316, 0.7311, 0.7159], ["La", 0.0355, 0.0718, 0.8142], ["Ba", 0.6095, 0.9197, 0.9344], ["O", 0.5269, 0.5387, 0.5933], ["La", 0.4426, 0.9997, 0.8671], ["O", 0.4856, 0.4518, 0.9642], ["O", 0.7465, 0.8285, 0.5924], ["O", 0.6494, 0.3604, 0.5966], ["O", 0.3646, 0.5178, 0.6449], ["O", 0.2944, 0.1233, 0.8368], ["O", 0.3418, 0.6739, 0.9603], ["O", 0.0634, 0.1876, 0.8561], ["La", 0.9118, 0.4721, 0.725], ["O", 0.0137, 0.5652, 0.9665], ["O", 0.1794, 0.5361, 0.9124], ["La", 0.6839, 0.7394, 0.6863], ["O", 0.3338, 0.7054, 0.5973], ["O", 0.6936, 0.6184, 0.6447], ["O", 0.9403, 0.463, 0.5936], ["O", 0.1811, 0.3196, 0.5971], ["La", 0.5488, 0.724, 0.6216], ["La", 0.1709, 0.7126, 0.9327], ["O", 0.1262, 0.4642, 0.7178], ["O", 0.8155, 0.888, 0.8394], ["O", 0.3205, 0.0124, 0.7255], ["O", 0.2461, 0.8357, 0.8926], ["O", 0.8858, 0.4809, 0.768], ["O", 0.0741, 0.9855, 0.9663], ["O", 0.6995, 0.3497, 0.9608], ["O", 0.4075, 0.5034, 0.8532], ["Ba", 0.4379, 0.2012, 0.9398], ["O", 0.4595, 0.9998, 0.9616], ["La", 0.4158, 0.0668, 0.6823], ["La", 0.3323, 0.4796, 0.9353], ["La", 0.7444, 0.2276, 0.6188], ["O", 0.4033, 0.2629, 0.6619], ["O", 0.8233, 0.212, 0.9048], ["La", 0.3893, 0.3421, 0.6185], ["Ba", 0.3156, 0.9845, 0.7979], ["Ba", 0.0067, 0.7417, 0.6713], ["O", 0.7143, 0.8194, 0.964], ["O", 0.774, 0.5947, 0.8545], ["O", 0.5497, 0.9703, 0.7047]]}, "structure_after_r2scan": {"lattice_angstrom": [[9.567, 5.524, 0.0], [-9.567, 5.524, 0.0], [0.0, 0.0, 50.273]], "sites_fractional": [["Ga", 0.9946, 0.4956, 0.5593], ["Ga", 0.151, 0.8228, 0.5585], ["Ga", 0.9962, 0.0017, 0.5511], ["Ga", 0.168, 0.3359, 0.5618], ["Ga", 0.3336, 0.6746, 0.5612], ["Ga", 0.3292, 0.1595, 0.5609], ["Ga", 0.4975, 0.5047, 0.558], ["Ga", 0.6816, 0.8363, 0.5586], ["Ga", 0.5114, 0.0049, 0.5603], ["Ga", 0.6604, 0.3399, 0.5605], ["Ga", 0.8285, 0.6695, 0.5481], ["Ga", 0.8375, 0.1697, 0.557], ["N", 0.1619, 0.6637, 0.546], ["N", 0.3306, 0.9919, 0.5475], ["N", 0.1672, 0.1674, 0.5463], ["N", 0.3301, 0.5049, 0.5466], ["N", 0.5093, 0.8366, 0.5471], ["N", 0.4919, 0.3314, 0.5464], ["N", 0.6614, 0.6656, 0.5427], ["N", 0.8328, 0.003, 0.5427], ["N", 0.6699, 0.1766, 0.5462], ["N", 0.8296, 0.5015, 0.5449], ["N", 0.9972, 0.8361, 0.5428], ["N", 0.0049, 0.3361, 0.5455], ["Ga", 0.1667, 0.6656, 0.5073], ["Ga", 0.3339, 0.9992, 0.508], ["Ga", 0.1697, 0.1701, 0.5067], ["Ga", 0.3319, 0.501, 0.5078], ["Ga", 0.5007, 0.8336, 0.5079], ["Ga", 0.4991, 0.333, 0.5075], ["Ga", 0.6628, 0.6663, 0.5047], ["Ga", 0.8313, 0.0002, 0.5049], ["Ga", 0.6665, 0.1679, 0.5073], ["Ga", 0.8328, 0.4966, 0.5059], ["Ga", 0.0024, 0.8348, 0.5041], ["Ga", 0.0019, 0.334, 0.5071], ["N", 0.0, 0.5, 0.4937], ["N", 0.1667, 0.8333, 0.4937], ["N", 0.0, 0.0, 0.4937], ["N", 0.1667, 0.3333, 0.4937], ["N", 0.3333, 0.6667, 0.4937], ["N", 0.3333, 0.1667, 0.4937], ["N", 0.5, 0.5, 0.4937], ["N", 0.6667, 0.8333, 0.4937], ["N", 0.5, 0.0, 0.4937], ["N", 0.6667, 0.3333, 0.4937], ["N", 0.8333, 0.6667, 0.4937], ["N", 0.8333, 0.1667, 0.4937], ["Ga", 0.0, 0.5, 0.4548], ["Ga", 0.1667, 0.8333, 0.4548], ["Ga", 0.0, 0.0, 0.4548], ["Ga", 0.1667, 0.3333, 0.4548], ["Ga", 0.3333, 0.6667, 0.4548], ["Ga", 0.3333, 0.1667, 0.4548], ["Ga", 0.5, 0.5, 0.4548], ["Ga", 0.6667, 0.8333, 0.4548], ["Ga", 0.5, 0.0, 0.4548], ["Ga", 0.6667, 0.3333, 0.4548], ["Ga", 0.8333, 0.6667, 0.4548], ["Ga", 0.8333, 0.1667, 0.4548], ["N", 0.1667, 0.6667, 0.442], ["N", 0.3333, 1.0, 0.442], ["N", 0.1667, 0.1667, 0.442], ["N", 0.3333, 0.5, 0.442], ["N", 0.5, 0.8333, 0.442], ["N", 0.5, 0.3333, 0.442], ["N", 0.6667, 0.6667, 0.442], ["N", 0.8333, 1.0, 0.442], ["N", 0.6667, 0.1667, 0.442], ["N", 0.8333, 0.5, 0.442], ["N", 0.0, 0.8333, 0.442], ["N", 1.0, 0.3333, 0.442], ["Ga", 0.1667, 0.6667, 0.4031], ["Ga", 0.3333, 1.0, 0.4031], ["Ga", 0.1667, 0.1667, 0.4031], ["Ga", 0.3333, 0.5, 0.4031], ["Ga", 0.5, 0.8333, 0.4031], ["Ga", 0.5, 0.3333, 0.4031], ["Ga", 0.6667, 0.6667, 0.4031], ["Ga", 0.8333, 1.0, 0.4031], ["Ga", 0.6667, 0.1667, 0.4031], ["Ga", 0.8333, 0.5, 0.4031], ["Ga", 0.0, 0.8333, 0.4031], ["Ga", 1.0, 0.3333, 0.4031], ["N", 0.0, 0.5, 0.3904], ["N", 0.1667, 0.8333, 0.3904], ["N", 0.0, 0.0, 0.3904], ["N", 0.1667, 0.3333, 0.3904], ["N", 0.3333, 0.6667, 0.3904], ["N", 0.3333, 0.1667, 0.3904], ["N", 0.5, 0.5, 0.3904], ["N", 0.6667, 0.8333, 0.3904], ["N", 0.5, 0.0, 0.3904], ["N", 0.6667, 0.3333, 0.3904], ["N", 0.8333, 0.6667, 0.3904], ["N", 0.8333, 0.1667, 0.3904], ["Ga", 0.0, 0.5, 0.3515], ["Ga", 0.1667, 0.8333, 0.3515], ["Ga", 0.0, 0.0, 0.3515], ["Ga", 0.1667, 0.3333, 0.3515], ["Ga", 0.3333, 0.6667, 0.3515], ["Ga", 0.3333, 0.1667, 0.3515], ["Ga", 0.5, 0.5, 0.3515], ["Ga", 0.6667, 0.8333, 0.3515], ["Ga", 0.5, 0.0, 0.3515], ["Ga", 0.6667, 0.3333, 0.3515], ["Ga", 0.8333, 0.6667, 0.3515], ["Ga", 0.8333, 0.1667, 0.3515], ["N", 0.1667, 0.6667, 0.3387], ["N", 0.3333, 1.0, 0.3387], ["N", 0.1667, 0.1667, 0.3387], ["N", 0.3333, 0.5, 0.3387], ["N", 0.5, 0.8333, 0.3387], ["N", 0.5, 0.3333, 0.3387], ["N", 0.6667, 0.6667, 0.3387], ["N", 0.8333, 1.0, 0.3387], ["N", 0.6667, 0.1667, 0.3387], ["N", 0.8333, 0.5, 0.3387], ["N", 0.0, 0.8333, 0.3387], ["N", 1.0, 0.3333, 0.3387], ["H", 0.3333, 1.0, 0.3184], ["H", 0.1667, 0.1667, 0.3184], ["H", 0.3333, 0.5, 0.3184], ["H", 0.5, 0.8333, 0.3184], ["H", 0.6667, 0.6667, 0.3184], ["H", 0.6667, 0.1667, 0.3184], ["H", 0.8333, 0.5, 0.3184], ["H", 0.0, 0.8333, 0.3184], ["H", 1.0, 0.3333, 0.3184], ["Ga", 0.0059, 0.5101, 0.0006], ["Ga", 0.1662, 0.8317, 0.005], ["Ga", 0.0075, 0.9983, 0.9984], ["Ga", 0.1598, 0.3359, 0.9977], ["Ga", 0.3422, 0.6705, 0.9964], ["Ga", 0.3296, 0.1665, 0.0067], ["Ga", 0.4941, 0.4897, 0.9985], ["Ga", 0.6768, 0.8334, 0.9981], ["Ga", 0.4997, 0.9986, 0.9962], ["Ga", 0.6723, 0.33, 0.9967], ["Ga", 0.8303, 0.6616, 0.0084], ["Ga", 0.8325, 0.1592, 0.9987], ["N", 0.1775, 0.6718, 0.0135], ["N", 0.3322, 0.9993, 0.013], ["N", 0.1657, 0.1719, 0.0131], ["N", 0.3316, 0.499, 0.0115], ["N", 0.5078, 0.836, 0.011], ["N", 0.5041, 0.3281, 0.0126], ["N", 0.6611, 0.6586, 0.0131], ["N", 0.8424, 0.9983, 0.0128], ["N", 0.6654, 0.1624, 0.0115], ["N", 0.8321, 0.496, 0.0138], ["N", 0.9989, 0.8294, 0.014], ["N", 0.9954, 0.3358, 0.0123], ["Ga", 0.169, 0.6657, 0.052], ["Ga", 0.3356, 0.9999, 0.0525], ["Ga", 0.1646, 0.1683, 0.0519], ["Ga", 0.3323, 0.5, 0.0503], ["Ga", 0.5008, 0.8337, 0.0499], ["Ga", 0.5033, 0.3351, 0.0516], ["Ga", 0.663, 0.6662, 0.052], ["Ga", 0.8339, 0.0001, 0.0509], ["Ga", 0.6665, 0.1658, 0.0502], ["Ga", 0.8327, 0.4964, 0.0524], ["Ga", 0.0006, 0.835, 0.0531], ["Ga", 0.999, 0.3327, 0.0508], ["N", 0.0, 0.5, 0.0644], ["N", 0.1667, 0.8333, 0.0644], ["N", 0.0, 0.0, 0.0644], ["N", 0.1667, 0.3333, 0.0644], ["N", 0.3333, 0.6667, 0.0644], ["N", 0.3333, 0.1667, 0.0644], ["N", 0.5, 0.5, 0.0644], ["N", 0.6667, 0.8333, 0.0644], ["N", 0.5, 0.0, 0.0644], ["N", 0.6667, 0.3333, 0.0644], ["N", 0.8333, 0.6667, 0.0644], ["N", 0.8333, 0.1667, 0.0644], ["Ga", 0.0, 0.5, 0.1033], ["Ga", 0.1667, 0.8333, 0.1033], ["Ga", 0.0, 0.0, 0.1033], ["Ga", 0.1667, 0.3333, 0.1033], ["Ga", 0.3333, 0.6667, 0.1033], ["Ga", 0.3333, 0.1667, 0.1033], ["Ga", 0.5, 0.5, 0.1033], ["Ga", 0.6667, 0.8333, 0.1033], ["Ga", 0.5, 0.0, 0.1033], ["Ga", 0.6667, 0.3333, 0.1033], ["Ga", 0.8333, 0.6667, 0.1033], ["Ga", 0.8333, 0.1667, 0.1033], ["N", 0.1667, 0.6667, 0.1161], ["N", 0.3333, 1.0, 0.1161], ["N", 0.1667, 0.1667, 0.1161], ["N", 0.3333, 0.5, 0.1161], ["N", 0.5, 0.8333, 0.1161], ["N", 0.5, 0.3333, 0.1161], ["N", 0.6667, 0.6667, 0.1161], ["N", 0.8333, 1.0, 0.1161], ["N", 0.6667, 0.1667, 0.1161], ["N", 0.8333, 0.5, 0.1161], ["N", 0.0, 0.8333, 0.1161], ["N", 1.0, 0.3333, 0.1161], ["Ga", 0.1667, 0.6667, 0.155], ["Ga", 0.3333, 1.0, 0.155], ["Ga", 0.1667, 0.1667, 0.155], ["Ga", 0.3333, 0.5, 0.155], ["Ga", 0.5, 0.8333, 0.155], ["Ga", 0.5, 0.3333, 0.155], ["Ga", 0.6667, 0.6667, 0.155], ["Ga", 0.8333, 1.0, 0.155], ["Ga", 0.6667, 0.1667, 0.155], ["Ga", 0.8333, 0.5, 0.155], ["Ga", 0.0, 0.8333, 0.155], ["Ga", 1.0, 0.3333, 0.155], ["N", 0.0, 0.5, 0.1677], ["N", 0.1667, 0.8333, 0.1677], ["N", 0.0, 0.0, 0.1677], ["N", 0.1667, 0.3333, 0.1677], ["N", 0.3333, 0.6667, 0.1677], ["N", 0.3333, 0.1667, 0.1677], ["N", 0.5, 0.5, 0.1677], ["N", 0.6667, 0.8333, 0.1677], ["N", 0.5, 0.0, 0.1677], ["N", 0.6667, 0.3333, 0.1677], ["N", 0.8333, 0.6667, 0.1677], ["N", 0.8333, 0.1667, 0.1677], ["Ga", 0.0, 0.5, 0.2066], ["Ga", 0.1667, 0.8333, 0.2066], ["Ga", 0.0, 0.0, 0.2066], ["Ga", 0.1667, 0.3333, 0.2066], ["Ga", 0.3333, 0.6667, 0.2066], ["Ga", 0.3333, 0.1667, 0.2066], ["Ga", 0.5, 0.5, 0.2066], ["Ga", 0.6667, 0.8333, 0.2066], ["Ga", 0.5, 0.0, 0.2066], ["Ga", 0.6667, 0.3333, 0.2066], ["Ga", 0.8333, 0.6667, 0.2066], ["Ga", 0.8333, 0.1667, 0.2066], ["N", 0.1667, 0.6667, 0.2194], ["N", 0.3333, 1.0, 0.2194], ["N", 0.1667, 0.1667, 0.2194], ["N", 0.3333, 0.5, 0.2194], ["N", 0.5, 0.8333, 0.2194], ["N", 0.5, 0.3333, 0.2194], ["N", 0.6667, 0.6667, 0.2194], ["N", 0.8333, 1.0, 0.2194], ["N", 0.6667, 0.1667, 0.2194], ["N", 0.8333, 0.5, 0.2194], ["N", 0.0, 0.8333, 0.2194], ["N", 1.0, 0.3333, 0.2194], ["H", 0.3333, 1.0, 0.2397], ["H", 0.1667, 0.1667, 0.2397], ["H", 0.3333, 0.5, 0.2397], ["H", 0.5, 0.8333, 0.2397], ["H", 0.6667, 0.6667, 0.2397], ["H", 0.6667, 0.1667, 0.2397], ["H", 0.8333, 0.5, 0.2397], ["H", 0.0, 0.8333, 0.2397], ["H", 1.0, 0.3333, 0.2397], ["Ba", 0.2917, 0.6522, 0.865], ["La", 0.3007, 0.2658, 0.8712], ["O", 0.0499, 0.8945, 0.7878], ["La", 0.635, 0.6766, 0.8693], ["La", 0.6821, 0.4414, 0.6723], ["O", 0.1259, 0.3295, 0.9621], ["Ba", 0.7413, 0.6239, 0.9416], ["O", 0.1945, 0.2303, 0.781], ["La", 0.5848, 0.1543, 0.7428], ["Ba", 0.1057, 0.9791, 0.7405], ["O", 0.6993, 0.1679, 0.8505], ["La", 0.3081, 0.9257, 0.6128], ["O", 0.5358, 0.0285, 0.5965], ["O", 0.9367, 0.2441, 0.6484], ["O", 0.5219, 0.9414, 0.7678], ["O", 0.5495, 0.2584, 0.7814], ["O", 0.371, 0.8561, 0.8306], ["Ba", 0.1245, 0.4959, 0.6281], ["O", 0.6694, 0.3454, 0.7134], ["Ba", 0.7397, 0.9393, 0.75], ["O", 0.2301, 0.2342, 0.916], ["O", 0.55, 0.6065, 0.9112], ["O", 0.8215, 0.1922, 0.7322], ["O", 0.8725, 0.9572, 0.7025], ["Ba", 0.0466, 0.3211, 0.7605], ["O", 0.7033, 0.9233, 0.6503], ["O", 0.259, 0.9191, 0.6561], ["O", 0.8571, 0.0936, 0.7908], ["O", 0.0908, 0.7544, 0.7209], ["Ba", 0.7577, 0.2591, 0.8035], ["La", 0.0021, 0.0932, 0.9343], ["O", 0.6483, 0.2096, 0.6596], ["O", 0.3145, 0.1371, 0.5971], ["O", 0.8722, 0.917, 0.9028], ["O", 0.4884, 0.6325, 0.7129], ["O", 0.9051, 0.5539, 0.648], ["O", 0.8316, 0.1397, 0.963], ["Ba", 0.9513, 0.0546, 0.6226], ["Ba", 0.0053, 0.8164, 0.8767], ["O", 0.0852, 0.7995, 0.5933], ["Ba", 0.4272, 0.3773, 0.8048], ["O", 0.4949, 0.2314, 0.8907], ["Ba", 0.5868, 0.5066, 0.7415], ["La", 0.9123, 0.3554, 0.9416], ["O", 0.7749, 0.6299, 0.7037], ["O", 0.8519, 0.1447, 0.5918], ["La", 0.8288, 0.0595, 0.8698], ["La", 0.7884, 0.1243, 0.6853], ["O", 0.5741, 0.8583, 0.8728], ["Ba", 0.76, 0.3883, 0.8808], ["Ba", 0.8443, 0.666, 0.8041], ["O", 0.622, 0.6437, 0.7838], ["La", 0.8376, 0.611, 0.6106], ["O", 0.9424, 0.6186, 0.9121], ["Ba", 0.2885, 0.4341, 0.6894], ["Ba", 0.5899, 0.846, 0.812], ["Ba", 0.3422, 0.7712, 0.7273], ["La", 0.0287, 0.0646, 0.8128], ["Ba", 0.5972, 0.8954, 0.9324], ["O", 0.5241, 0.545, 0.5932], ["La", 0.452, 0.0257, 0.8648], ["O", 0.4827, 0.4499, 0.9636], ["O", 0.7619, 0.8312, 0.5906], ["O", 0.6592, 0.3735, 0.5968], ["O", 0.3791, 0.5465, 0.6447], ["O", 0.3212, 0.121, 0.8394], ["O", 0.3463, 0.6745, 0.9604], ["O", 0.0703, 0.1721, 0.8547], ["La", 0.9351, 0.5182, 0.7284], ["O", 0.0154, 0.5696, 0.9668], ["O", 0.1832, 0.5445, 0.9115], ["La", 0.6788, 0.7641, 0.6846], ["O", 0.3359, 0.7148, 0.5968], ["O", 0.7045, 0.6461, 0.6445], ["O", 0.9464, 0.47, 0.5941], ["O", 0.1868, 0.3299, 0.5978], ["La", 0.556, 0.7406, 0.62], ["La", 0.1713, 0.7178, 0.9314], ["O", 0.1319, 0.4945, 0.7201], ["O", 0.8233, 0.8789, 0.8382], ["O", 0.3535, 0.0693, 0.7256], ["O", 0.2677, 0.8553, 0.893], ["O", 0.9126, 0.4815, 0.7718], ["O", 0.0817, 0.9948, 0.9663], ["O", 0.7005, 0.3479, 0.9608], ["O", 0.4196, 0.5022, 0.8514], ["Ba", 0.4329, 0.1943, 0.9391], ["O", 0.457, 0.992, 0.9614], ["La", 0.4304, 0.0922, 0.6822], ["La", 0.3282, 0.4789, 0.9344], ["La", 0.746, 0.2324, 0.6179], ["O", 0.4278, 0.3044, 0.6657], ["O", 0.8669, 0.2018, 0.9078], ["La", 0.3945, 0.3581, 0.6205], ["Ba", 0.3233, 0.9887, 0.7963], ["Ba", 0.0125, 0.7906, 0.6772], ["O", 0.72, 0.8214, 0.9642], ["O", 0.7898, 0.5911, 0.8538], ["O", 0.5575, 0.9873, 0.7031]]}, "definitions": "The barrier for holes is the channel's valence edge less the insulator's, and that for electrons is the insulator's conduction edge less the channel's. By our own rule, the glass's valence edge passes over one filled level for every 20 anions, which in oxides usually puts it 0.2 to 0.7 eV under the highest, and with nitrogen can put it further. Its conduction edge passes over up to as many empty levels that are spread over fewer than ten atoms.", "run_times": ["r²SCAN and HSE06 on the channel's crystal (4 atoms): 11 s on 16 vCPUs (Intel Xeon).", "melt, quench and vibrations of the glass with PET-MAD, 6 runs (90 atoms): 2,168 to 2,321 s each on 4 vCPUs (AMD EPYC).", "r²SCAN relaxation of the glass in the DFT code, 6 runs (90 atoms): 273 to 904 s each on 16 vCPUs (AMD EPYC, Intel Xeon).", "levels of the glass in the DFT code, once with HSE06 and twice with dielectric-dependent PBE0, 6 runs (90 atoms): 292 to 607 s each on 16 vCPUs (AMD EPYC, Intel Xeon).", "melt and quench of the insulator on the channel with PET-MAD, 10 runs (267 atoms): 807 to 1,455 s each on 16 vCPUs (AMD EPYC).", "r²SCAN relaxation of the stack in the DFT code, 10 runs (357 atoms): 957 to 1,558 s each on 16 vCPUs (Intel Xeon)."]}